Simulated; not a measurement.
{"formula": "ScP", "space_group": "Fm-3m", "property": "phonon-limited electrical resistivity", "method": {"name": "Harmonic phonons and their coupling to the electrons by linear response in r²SCAN, without spin–orbit coupling, and then the Boltzmann equation, whose result our own script scales to the converged plasma energy", "program": "dft", "known_error": "In our tests it gave 0.35 to 1.6 times the measured resistivities of 37 compounds, and typically 0.85 times."}, "notes": ["The mesh of phonons stands for a supercell 15 Å wide. The electrons' smearing of 0.4 eV, with which the phonons were calculated, can hide a weak charge-density wave. For the sums over the Fermi surface, the phonons and their coupling were interpolated onto a much denser mesh.", "The wire is a square one along an edge of the cubic cell, whose walls scatter every electron diffusely. Wires in other directions may differ: in our two tests on cubic metals, they gave up to 7% more in NiAl, and about twice as much in ReO₃.", "In our tests on 20 superconductors, λ in r²SCAN was typically 1.5 times the value inferred from experiment."], "caution": "Some of these results are doubtful; see the notes after them.", "values": {"resistivity_300K_microohm_cm": 16, "resistivity_rise_300K_percent_per_K": 0.43, "resistivity_77K_microohm_cm": 0.9, "resistivity_of_8nm_wire_along_best_of_three_axes_300K_microohm_cm": 62, "current_weighted_mean_free_path_300K_nm": 33, "drude_lifetime_300K_fs": 43, "electronic_thermal_conductivity_by_wiedemann_franz_300K_W_per_m_K": 47, "plasma_energy_eV": 2.7, "root_mean_square_fermi_speed_1e6_m_per_s": 0.72, "states_of_both_spins_at_fermi_level_per_eV_per_atom": 0.1, "electron_phonon_coupling_lambda": 0.11, "transport_electron_phonon_coupling": 0.11, "phonon_energy_below_which_half_of_the_transport_coupling_lies_meV": 37, "phonon_energy_below_which_half_of_the_resistivity_at_77K_lies_meV": 25}, "structure": {"cell": {"a": 5.318}, "sites": [["Sc", "4a", 0, 0, 0], ["P", "4b", 0.5, 0.5, 0.5]], "relaxed_in": "r²SCAN", "starting_structure": "a measured one from the Crystallography Open Database"}, "ground_state": {"method": "r²SCAN", "program": "dft", "energy_above_hull_meV_per_atom": 0, "magnetic_order": "none"}, "notes_on_the_results": {"notes": ["In μΩ cm, the resistivity is 1207 times the transport coupling, λ_tr, over the square of the plasma energy in eV, times 0.86 for how fully 300 K excites the phonons, and times 0.98 for the rest: the current favours the states that scatter least, and the bands change within kT of the Fermi level. The rise with temperature and the value at 77 K are by Ziman's formula, which at 77 K lay 10 to 80% above the full Boltzmann equation in our tests.", "The mean free path isn't scaled to the converged plasma energy, and its convergence with the mesh for the Fermi surface wasn't checked. With an eighth of the points on the mesh for the Fermi surface, the resistivity comes out 1% higher, and the wire's differs by 4%. The full mesh's density of states is within 3% of the converged one. The phonons' own mesh wasn't refined."]}, "run_times": {"this_property": ["r²SCAN single point (2 atoms, 6×6×6 k-mesh): 4 s on 4 vCPUs (AMD EPYC).", "r²SCAN relaxation, 2 runs (2 atoms, 2 steps): 5 s (13×13×13 k-mesh) and 7 s (18×18×18 k-mesh) on 4 vCPUs (AMD EPYC).", "r²SCAN DFPT electron–phonon coupling with its ground state, Boltzmann resistivity and Eliashberg equations (2 atoms, 12×12×12 k-mesh, 4×4×4 q-mesh, 32×32×32 fine k- and q-mesh): 5.8 min on 16 vCPUs (AMD EPYC).", "Together these used 94 vCPU-minutes."]}}